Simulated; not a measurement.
{"formula": "Ag5Sn3", "space_group": "Cmcm", "property": "optical response and colour of a metal", "method": {"name": "r²SCAN", "program": "dft", "known_error": "In our tests on 21 metals, its reflectance near 633 nm missed the measured one by 4 percentage points in the median, but by 19 to 28 in copper, TiN and AuAl₂, and in an earlier test by 38 in VN."}, "notes": ["The spectrum is that of independent particles, without local fields or spin–orbit coupling. The free electrons' damping isn't calculated, but taken as 0.1 eV. The transitions between bands are smeared by 0.1 eV, and their lifetimes, which would smooth peaks and dips, are left out.", "A reflectance is a flat surface's at normal incidence, and the colour is that of its mirror reflection in daylight. They and ε are means over polarisations. The film is free-standing and has that mean ε, and the sunlight is AM1.5G. The sphere is far smaller than the wavelength, and a value for a range is a mean over photon energy.", "r²SCAN puts the filled d bands of Ag too high, so any transitions from them begin too low, in a true metal by some tenths of an eV.", "The lowest plasmon is taken as the first energy at which ε₁ rises through zero with an ε₂ under 2, or under 5 if that zero is sharp. The strongest peak of energy loss can lie far higher. Over 8 eV ε₁ often grazes zero, so the plasmon can be many eV wide, and another zero could have counted. Its energy hasn't been tested against measurement.", "The remaining notes are on the crystal's structure and ground state.", "r²SCAN puts grey tin, the reference for Sn, about 0.1 eV per atom too far below white tin, the metal (against the real difference in Mehl et al., arXiv:2010.07168). So a metal's formation energy can be about 0.1 eV too high for each Sn atom, as our fit to measured intermetallics also finds, with a wide scatter. That changes its energy above the hull only where elemental Sn is a competing phase."], "structure": {"cell": {"a": 9.079, "b": 6.989, "c": 10.484}, "sites": [["Ag", "4c", 0, 0.0257, 0.25], ["Ag", "8f", 0, 0.3174, 0.0557], ["Ag", "8g", 0.2254, 0.3181, 0.25], ["Sn", "4c", 0, 0.619, 0.25], ["Sn", "8e", 0.2044, 0, 0]], "relaxed_in": "r²SCAN", "starting_structure": "a calculated one from the Alexandria database"}, "values": {"unscreened_plasma_energy_of_free_electrons_eV": 5.19, "least_unscreened_plasma_energy_over_polarisations_eV": 5.07, "polarisation_of_plasmon_and_onset": "none, as they are those of the mean ε", "lowest_plasmon_eV": 11.35, "interband_onset_eV": null, "reflectance_percent": {"450 nm": 72, "550 nm": 74, "633 nm": 73, "650 nm": 74}, "permittivity_at_633_nm": {"ε1": -18, "ε2": 22}, "interband_ε2": {"0.5 eV": 150, "0.75 eV": 96, "1 eV": 56, "1.25 eV": 37, "1.5 eV": 31, "2 eV": 21, "3 eV": 8.8, "5 eV": 3.8}, "plasmonic_quality_−ε1/ε2_at_633_nm": 0.85, "colour_CIELAB": {"L*": 89, "a*": -1, "b*": 1, "C*": 2}, "sunlight_absorbed_by_an_opaque_piece_percent": 23, "daylight_through_a_10_nm_film_percent": 19, "width_of_hyperbolic_range_eV": 0.0, "absorption_of_a_small_sphere_in_water_um2_per_um3": {"400 to 700 nm": 12, "700 to 1350 nm": 2.6}, "mean_interband_ε2_from_800_to_2500_nm": 67}, "ground_state": {"method": "r²SCAN", "program": "dft", "energy_above_hull_meV_per_atom": 115, "magnetic_order": "none"}, "notes_on_the_results": {"notes": ["The free electrons' plasma energy is 5.19 eV (5.1 along a, 5.1 along b and 5.3 along c). With the transitions between bands, the lowest plasmon lies at 11.35 eV, where the mean ε₁ rises through zero and ε₂, with the free electrons' part, is 1.0.", "The mean ε₂ of the transitions between bands is already over 1 at 0.3 eV, the lowest energy that is looked at, so no onset is given. A clear window, in which it stays under 1 just above the plasmon, is looked for only where the plasmon lies under 5 eV.", "At 633 nm, depending on the polarisation, it reflects 71% along a, 76% along b and 74% along c, a contrast of 4 points by the unrounded values.", "The absorption of a small sphere of it in water has no strong, clear peak between 0.5 and 5 eV, but rises to 140 μm² per μm³ by 5 eV. The sphere's plasmon needs ε₁ near −3.5 and a small ε₂."]}, "run_times": {"this_property": ["r²SCAN single point with independent-particle optics (16 atoms, 192 k-points, 48-point k-mesh for the optics, 234 bands, k·p interpolation between the k-points): 66 s on 16 vCPUs (Intel Xeon)."]}}